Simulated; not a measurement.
{"material": "A free film of monoclinic (P2₁/c) HfO2 with (100) faces, 6 layers of cations thick, in a 2×1 cell, at its crystal's own lattice, bare", "series": ["A free film of monoclinic (P2₁/c) HfO2 with (100) faces, 6 layers of cations thick, at its crystal's own lattice, bare. What changes is the cell, in which a larger one allows more reconstructions.", "A free film of a compound in the phase monoclinic (P2₁/c) with (100) faces, 6 layers of cations thick, in a 2×1 cell, at its crystal's own lattice, bare. What changes is the compound."], "method": "Plane-wave PAW DFT in VASP 6.6.1, with static nuclei and a 600 eV cutoff, on a neutral periodic film of Hf24O48 with 14 Å of vacuum and a dipole correction. It was cut from the crystal's r²SCAN+rVV10 structure (indexed on a cell of 5.087, 5.183 and 5.249 Å at 90.0°, 99.3° and 90.0°), with a face of 10.366 × 5.249 Å at 90.0°. Energies are on a 1×2 k-mesh that is shifted off Γ. Levels are on a 1×2 one with Γ, which can miss a band's edge, and so are HSE06's energies, as differences from r²SCAN+rVV10's. One-shot HSE06 is HSE06's energy and levels on r²SCAN+rVV10's orbitals, without self-consistency. There is no vibrational energy, substrate or electrode. The learned potential PET-MAD, with an electrostatic term of ours, relaxed 700 arrangements of a face on 2 cuts of the crystal, with the inside held, and then 35 whole films. With its steps, r²SCAN+rVV10 relaxed 4 structures, and this is the lowest that keeps the phase. The others ended +0.10, +0.21 and +0.25 eV from it. No larger cell was searched, and no other phase unless the film fell into it. Every atom was free, with no symmetry. The other functionals' values are single points on that structure and on its crystal's. By our own marks, a film keeps its phase if at most a twentieth of its middle layers' bonds break, as few are new, and as vectors they lie within 0.42 Å of the crystal's on average. A bond that moves by over 1.2 Å counts as broken.", "known_errors": ["r²SCAN+rVV10's bare surface energies, as means over Wulff shapes, against 17 measured on oxides, nearly all by calorimetry on powders: 28% off on average (our mark is 25%), and 7 are too large in size; the changes between them are 79% off (mark 50%), and 37 of 49 go the right way. This missed our marks. The measurements disagree too: monoclinic ZrO2 has 3.45 J/m² by its heat of solution (Radha et al., 2009), and 1.93 by that of adsorbing water (Drazin and Castro, 2015).", "r²SCAN+rVV10's shifts of the outer atoms, against 18 from diffraction on TiO2, Al2O3, MgO and ZnO: 64% off on average (our mark is 40%), and 12 are too large in size; 16 of 18 have the right sign. This missed our marks.", "The crystals' ionisation energies in HSE06, one-shot or self-consistent, against 9 from photoemission on oxides and GaN: 7% off on average (our mark is 10%), and 3 are too large in size; the changes between them are 71% off (mark 50%), and 24 of 27 go the right way. This missed our marks.", "A search with twice the effort, from another seed, found a lower form, by over 0.02 J/m², in 0 of 40 bare films that keep their phase. The largest gain was 0.00 J/m², or 0% of their mean surface energy.", "The records give the forms so found, but a film with no such start may have missed as much.", "In PBEsol, Quantum ESPRESSO's energies for each area differ from VASP's by 1.1% on average, in 82 of our bare films.", "On average over the 348 of our bare HfO2 films that had both, one-shot HSE06 differs from self-consistent HSE06 by 0.3% in the energy for each area, +0.05 eV (+0.6%) in the ionisation energy and +0.13 eV (+2.5%) in the gap.", "Another code, our DFT code, with its own PAW files, puts the polar, antipolar and tetragonal crystals' r²SCAN+rVV10 energies over the monoclinic's within 2.1 meV per cation of VASP's, and within 3.5%."], "thickness_at_the_crystal's_density_nm": 1.51, "r²SCAN+rVV10_phase": "Of the 80 bonds that its middle has as cut, it has broken 0, and it has made 0 new. As vectors they lie 0.02 Å from the crystal's. The coordination there is 6.8. So it keeps its phase.", "energies": {"about": "The film's energy over that of its crystal, for the area of its two faces, so it's their mean.", "surface_energy_J_per_m2": {"r²SCAN+rVV10": 2.202, "r²SCAN": 1.965, "PBEsol": 1.815, "LDA": 2.034, "one-shot HSE06": 1.826, "HSE06": 1.822, "spread_as_percent_of_the_main_value": 18}, "the_compound's_usual_phase": "monoclinic (P2₁/c)", "the_film's_energy_over_that_phase's_crystal_meV_per_cation": {"r²SCAN+rVV10": 623.0, "r²SCAN": 556.1, "PBEsol": 513.6, "LDA": 575.5, "one-shot HSE06": 516.7, "HSE06": 515.5}}, "r²SCAN+rVV10_stress": {"about": "The film's stress beyond its crystal's, as the mean of its two faces. It's positive where a face would shrink, and x is along the cell's first axis.", "surface_stress_N_per_m": {"xx": 0.73, "yy": -0.35, "xy": 0.01}}, "levels_eV": {"the_top's_vacuum_over_the_bottom's": {"r²SCAN+rVV10": 0.0, "r²SCAN": 0.0, "PBEsol": 0.0, "LDA": 0.0, "HSE06": 0.0}, "about_the_edges": "Against the vacuum beside each face. The film's own edges are its last filled and first empty levels, wherever in the film they lie. The crystal's edges are those of the bulk, placed by the mean potential at the middle layers' cations, so they leave out surface states and confinement.", "the_film's_own_edges": {"r²SCAN+rVV10": {"top": {"ionisation_energy": 7.56, "electron_affinity": 3.37}, "bottom": {"ionisation_energy": 7.56, "electron_affinity": 3.37}, "gap": 4.19}, "one-shot HSE06": {"top": {"ionisation_energy": 8.3, "electron_affinity": 2.92}, "bottom": {"ionisation_energy": 8.3, "electron_affinity": 2.92}, "gap": 5.38}, "HSE06": {"top": {"ionisation_energy": 8.28, "electron_affinity": 3.02}, "bottom": {"ionisation_energy": 8.28, "electron_affinity": 3.02}, "gap": 5.25}}, "the_crystal's_edges": {"r²SCAN+rVV10": {"top": {"ionisation_energy": 7.93, "electron_affinity": 3.38}, "bottom": {"ionisation_energy": 7.93, "electron_affinity": 3.38}, "gap": 4.55}, "one-shot HSE06": {"top": {"ionisation_energy": 8.67, "electron_affinity": 2.92}, "bottom": {"ionisation_energy": 8.67, "electron_affinity": 2.91}, "gap": 5.76}, "HSE06": {"top": {"ionisation_energy": 8.67, "electron_affinity": 3.02}, "bottom": {"ionisation_energy": 8.67, "electron_affinity": 3.02}, "gap": 5.66}}}, "r²SCAN+rVV10_structure": {"about": "Coordinations are Hoppe's effective ones, with their weighted bond lengths. An anion's charge is Bader's, with its hydrogens'. A face's anions are those down to 1.2 Å under its outer layer of cations.", "space_group_within_0.05_A": "P2_1/c", "its_cut_leaves_two_like_faces": true, "the_crystal": {"coordination": 6.8, "bond_A": 2.125, "bader_charge_e": 2.65, "anions": ["8 O on 3 cations at 2.08 Å, -1.30 e", "8 O on 4 cations at 2.19 Å, -1.35 e"]}, "layers_of_cations_from_the_top": {"coordination": [5.3, 6.7, 6.8, 6.8, 6.7, 5.3], "bond_A": [2.074, 2.121, 2.125, 2.125, 2.121, 2.074], "bader_charge_e": [2.57, 2.64, 2.65, 2.65, 2.64, 2.57]}, "spacings_between_them_A": [2.188, 2.786, 2.233, 2.786, 2.189], "their_changes_from_the_crystal's_percent": [-2.3, 0.2, -0.3, 0.2, -2.2], "each_face's_anions_and_any_foreign_ones_inside": {"top": ["4 O on 2 cations at 1.97 Å, -1.22 e", "4 O on 4 cations at 2.23 Å, -1.38 e"], "bottom": ["4 O on 2 cations at 1.97 Å, -1.22 e", "4 O on 4 cations at 2.23 Å, -1.38 e"]}, "cell_A": [[10.366, 0.0, 0.0], [0.0, 5.249, 0.0], [0.0, 0.0, 28.2]], "fractional_positions": {"O": "0.4119 0.0496 0.7521; 0.9120 0.0496 0.7521; 0.3373 0.5496 0.7521; 0.8373 0.5496 0.7521; 0.6314 0.9951 0.6894; 0.1314 0.9951 0.6894; 0.6179 0.4951 0.6894; 0.1179 0.4951 0.6894; 0.3715 0.9664 0.6651; 0.8715 0.9664 0.6651; 0.3778 0.4664 0.6651; 0.8778 0.4664 0.6651; 0.5787 0.8869 0.6023; 0.0787 0.8869 0.6023; 0.6706 0.3869 0.6022; 0.1706 0.3869 0.6022; 0.3275 0.7358 0.5756; 0.8275 0.7358 0.5756; 0.4219 0.2359 0.5756; 0.9219 0.2359 0.5756; 0.1201 0.6499 0.5097; 0.6201 0.6499 0.5097; 0.1292 0.1499 0.5097; 0.6292 0.1499 0.5097; 0.3701 0.1284 0.4903; 0.8701 0.1284 0.4903; 0.8792 0.6283 0.4903; 0.3792 0.6284 0.4903; 0.0775 0.0426 0.4244; 0.5775 0.0426 0.4244; 0.1718 0.5426 0.4244; 0.6718 0.5426 0.4244; 0.3288 0.8914 0.3978; 0.8288 0.8914 0.3978; 0.4206 0.3914 0.3978; 0.9206 0.3914 0.3978; 0.1215 0.8121 0.3349; 0.6215 0.8121 0.3349; 0.1278 0.3120 0.3349; 0.6278 0.3120 0.3349; 0.3679 0.2833 0.3106; 0.3814 0.7833 0.3106; 0.8679 0.2833 0.3106; 0.8814 0.7833 0.3106; 0.1620 0.7288 0.2479; 0.6620 0.7289 0.2479; 0.0873 0.2289 0.2479; 0.5873 0.2289 0.2479", "Hf": "0.4649 0.7434 0.7160; 0.9649 0.7434 0.7160; 0.2843 0.2434 0.7160; 0.7843 0.2434 0.7160; 0.7249 0.7247 0.6384; 0.2249 0.7247 0.6384; 0.5244 0.2247 0.6384; 0.0244 0.2247 0.6384; 0.4774 0.8965 0.5396; 0.7719 0.3965 0.5396; 0.2719 0.3965 0.5396; 0.9774 0.8965 0.5396; 0.0219 0.3819 0.4604; 0.5219 0.3819 0.4604; 0.2275 0.8819 0.4604; 0.7275 0.8819 0.4604; 0.2744 0.5537 0.3616; 0.7744 0.5537 0.3616; 0.4749 0.0537 0.3616; 0.9749 0.0537 0.3616; 0.7150 0.0350 0.2840; 0.2150 0.0350 0.2840; 0.0344 0.5350 0.2840; 0.5344 0.5350 0.2840"}}, "run_times": ["a crystal's r²SCAN+rVV10 relaxation in VASP, with steps from PET-MAD (12 atoms): 473 s on 16 vCPUs (AMD EPYC).", "a search of the faces with the learned potential PET-MAD, 6 runs (36 to 72 atoms): 113 to 447 s each on 16 vCPUs (AMD EPYC, Intel Xeon).", "a film's r²SCAN+rVV10 relaxation in VASP, with steps from PET-MAD, 7 runs (36 to 72 atoms): 425 to 914 s each on 16 vCPUs (AMD EPYC).", "relaxations with the learned potential PET-MAD, 3 runs (36 to 72 atoms): 23 to 24 s each on 8 vCPUs (AMD EPYC, Intel Xeon).", "a film's single points in VASP, in r²SCAN+rVV10, r²SCAN, PBEsol and the LDA, with Bader's charges by critic2 (72 atoms): 1,539 s on 16 vCPUs (AMD EPYC).", "a film's one-shot HSE06 single point in VASP, after one in r²SCAN+rVV10 (72 atoms): 722 s on 16 vCPUs (AMD EPYC).", "a film's HSE06 single point in VASP, after one in r²SCAN+rVV10 (72 atoms): 5,359 s on 32 vCPUs (Intel Xeon).", "a crystal's single points in VASP, in r²SCAN+rVV10, r²SCAN, PBEsol and the LDA, with Bader's charges by critic2 (24 atoms): 367 s on 8 vCPUs (AMD EPYC).", "a crystal's one-shot HSE06 single point in VASP, after one in r²SCAN+rVV10 (24 atoms): 104 s on 16 vCPUs (Intel Xeon).", "a crystal's HSE06 single point in VASP, after one in r²SCAN+rVV10, 2 runs (12 to 24 atoms): 510 to 583 s each on 32 vCPUs (AMD EPYC, Intel Xeon).", "a crystal's single points in VASP, in r²SCAN+rVV10, r²SCAN, PBEsol and the LDA, with Bader's charges by critic2 (12 atoms): 176 s on 16 vCPUs (AMD EPYC).", "a crystal's one-shot HSE06 single point in VASP, after one in r²SCAN+rVV10 (12 atoms): 135 s on 8 vCPUs (AMD EPYC)."]}